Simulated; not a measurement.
{"formula": "Rb2B2P2O9", "space_group": "P-1", "property": "relaxed structure and formation energy", "method": {"name": "r²SCAN", "program": "dft", "known_error": "On oxides and halides in our tests, it missed measured formation enthalpies by 0.07 eV per atom and volumes by 1% on average. Its competing phases and elements may have used any of our builds. Put on one zero, their energies agreed within 0.13 meV per atom in nine of ten, but about one magnetic run in fifty ended in another state."}, "notes": ["A learned potential took the relaxation's first steps, and DFT finished it. No distortion of lower symmetry was looked for, except any that an order of spins or orbitals brings, so the crystal may be unstable against one.", "The hull is built from a list of measured and predicted phases of these elements, in the same method. Most of those were relaxed by a learned potential and then loosely by DFT, which in a few left the potential's cell as it was.", "A label such as O1 counts that element's sites, in the structure's order.", "Our list of phases has no other structure of this formula, so none was compared.", "The gap in r²SCAN is typically 20 to 30% too narrow, by our tests."], "structure": {"cell": {"a": 4.49, "b": 6.31, "c": 7.71, "alpha": 94.3, "beta": 106.47, "gamma": 108.59}, "sites": [["Rb", "2i", 0.2251, 0.7901, 0.6513], ["B", "2i", 0.1535, 0.22, 0.9769], ["P", "2i", 0.3728, 0.6463, 0.2036], ["O", "1a", 0, 0, 0], ["O", "2i", 0.0513, 0.7043, 0.1755], ["O", "2i", 0.259, 0.3821, 0.1549], ["O", "2i", 0.4123, 0.272, 0.6006], ["O", "2i", 0.4688, 0.2405, 0.9364]], "relaxed_in": "r²SCAN", "before_relaxation": {"source": "a guess, made by putting other elements into another crystal's structure, and relaxing or resizing it with learned potentials", "space_group": "P-1", "cell": {"a": 4.51, "b": 6.37, "c": 7.693, "alpha": 94.8, "beta": 106.81, "gamma": 109.13}, "sites": [["Rb", "2i", 0.248, 0.7919, 0.6522], ["B", "2i", 0.1415, 0.2185, 0.9734], ["P", "2i", 0.379, 0.647, 0.205], ["O", "1a", 0, 0, 0], ["O", "2i", 0.0758, 0.7222, 0.1841], ["O", "2i", 0.2356, 0.383, 0.1499], ["O", "2i", 0.3967, 0.2769, 0.5986], ["O", "2i", 0.4606, 0.2478, 0.9363]]}}, "values": {"formation_energy_eV_per_atom": -2.504, "energy_above_hull_meV_per_atom": 0, "cohesive_energy_eV_per_atom": 5.59, "band_gap_eV": 6.45, "gap_is_direct": false, "least_direct_gap_eV": 6.63, "density_g_per_cm3": 3.39, "volume_Å3_per_atom": 13.02, "magnetic_order": "none", "dimensions_of_bonding": 3, "is_polar": false, "nearest_neighbours_Å": {"B–O": 1.39, "P–O": 1.49, "Rb–O": 2.85}, "neighbours": {"Rb": "13 O at 2.85 to 3.65 Å [2 more O at 3.94 to 4.04 Å]", "B": "4 O at 1.39 to 1.51 Å", "P": "4 O (1 at 1.49, 1 at 1.55 and 2 at 1.56 Å)", "O1": "2 B at 1.39 Å (180° apart)", "O2": "1 B at 1.49 Å, 1 P at 1.56 Å (B–O–P 133°) and 3 Rb (2 at 3.49 and 1 at 3.58 Å)", "O3 and O5": "1 B at 1.50 to 1.51 Å, 1 P at 1.55 to 1.56 Å (B–O–P 133 to 134°) and 2 Rb at 2.94 to 3.13 Å", "O4": "1 P at 1.49 Å and 3 Rb (1 at 2.85, 1 at 2.94 and 1 at 2.97 Å)"}, "shortest_distances_of_other_pairs_Å": {"Rb–P": 3.37, "Rb–B": 3.41, "Rb–Rb": 3.78}, "lowest_mixture_of_other_formulas": [{"formula": "RbPO3", "space_group": "P2_1/c", "share_of_atoms": 0.528, "formation_energy_eV_per_atom": -2.446, "structure_is_from": "the Materials Project"}, {"formula": "Rb5B19O31", "space_group": "C2/c", "share_of_atoms": 0.306, "formation_energy_eV_per_atom": -2.592, "structure_is_from": "the Materials Project"}, {"formula": "BPO4", "space_group": "I-4", "share_of_atoms": 0.167, "formation_energy_eV_per_atom": -2.48, "structure_is_from": "the Materials Project"}], "energy_above_that_mixture_meV_per_atom": -8}, "notes_on_the_results": {"notes": ["Through its 4 O, B shares corners with 1 B (B–O–B 180°) and 3 P. Through its 4 O, P shares corners with 3 B. That count leaves out Rb.", "The formation energy is relative to bcc Rb, α-rhombohedral B, black P (measured enthalpies usually start from red P or else from white P, which lies higher) and O₂ molecules.", "No moments survive from a start with parallel spins.", "The band gap is indirect, from the zone-boundary point k = (0.5, −0.5, 0) to Γ. The least direct gap lies at Γ. Here k is in the reciprocal axes of the conventional cell."]}, "run_times": {"relaxation_and_ground_state": ["The learned potential PET-MAD, first guess at the structure, which DFT may not use (15 atoms): 12 s on 4 vCPUs (AMD EPYC).", "r²SCAN single point, 2 runs (15 atoms): 13 s (224 k-points) and 15 s (60 k-points, spin-polarised) on 16 vCPUs (Intel Xeon).", "r²SCAN relaxation (15 atoms, 60 k-points, 7 steps): 12 s on 16 vCPUs (Intel Xeon).", "r²SCAN single point with band energies, 2 runs (15 atoms, 60 k-points): 6 s (bands at 38 k-points) and 11 s (bands at 215 k-points) on 16 vCPUs (Intel Xeon).", "Together these used 16 vCPU-minutes."]}}